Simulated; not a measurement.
{"formula": "BaCaO2", "space_group": "Pnma", "property": "point defect", "of": {"defect": "Ca vacancy"}, "method": {"name": "HSE06 supercell at one k-point, with the atoms held where r²SCAN left them after a search in PBEsol, and corrected for its size", "program": "VASP 6.6.1, with our DFT code for the band gap and the permittivities, and pydefect 0.10.1 for the correction", "known_error": "This sort of defect wasn't checked systematically, but donors' levels deeper than 0.1 eV were 0.3 eV from measured ones on average, and anion vacancies' 0.5 eV; it binds localised holes less deeply than our study in r²SCAN, by up to 2 eV in the widest gaps."}, "notes": ["Charges from +2 to −2 were calculated, in a supercell of 64 atoms whose images lie 9.7 Å apart. There, at one mean-value k-point, away from Γ, VASP relaxed 34 defect structures with PBEsol, and then, with r²SCAN, the best at each charge that the defect held. A relaxation stops, often at its first step in the second functional, once it is predicted to gain under 4 meV more in the first or 8 meV in the second, and that gain is counted. One that runs out of steps may have up to 50 meV left. The size correction (after Kumagai and Oba) uses a static permittivity of 15.0 to 18.8 by axis.", "At a charge of 0 or above, the vacancy's holes can bond the anions around it in many ways. So further starting structures brought those anions together, or moved one towards the empty site. The most promising new structures, if any, were also relaxed in r²SCAN, and count where it finds them clearly lower. A still lower one isn't ruled out.", "Only the nearest neighbours are listed, so longer bonds may be left out.", "The remaining notes are on the crystal's structure and ground state.", "The gap in r²SCAN is typically 20 to 30% too narrow, by our tests."], "caution": "Some of these results are doubtful; see the notes after them.", "structure": {"cell": {"a": 6.256, "b": 3.713, "c": 12.127}, "sites": [["Ba", "4c", 0.0896, 0.25, 0.1421], ["Ca", "4c", 0.413, 0.25, 0.8926], ["O", "4c", 0.1561, 0.25, 0.752], ["O", "4c", 0.2158, 0.25, 0.4817]], "relaxed_in": "r²SCAN", "starting_structure": "a calculated one from the Materials Project"}, "values": {"host_band_gap_eV": 4.27, "stable_charges": [1, 0, -2], "further_charges_may_be_stable": true, "transition_levels": [{"charges": "+1/0", "above_valence_band_eV": 0.03, "below_conduction_band_eV": 4.24}, {"charges": "0/-2", "above_valence_band_eV": 0.84, "below_conduction_band_eV": 3.43}]}, "ground_state": {"method": "r²SCAN", "program": "our DFT code", "energy_above_hull_meV_per_atom": 59, "magnetic_order": "none"}, "notes_on_the_results": {"notes": ["VASP then ran HSE06 on four of the defect's structures and on the perfect cell, with the atoms held. Those are the states that were stable in r²SCAN or might become so, and the hybrid hasn't tested any other charge. The valence-band top is the perfect cell's highest level, moved by r²SCAN's step from its k-point to the true top, and the gap of 4.3 eV is HSE06's by our DFT code.", "As the Fermi level rises through the gap, the defect's charge goes from +1 to 0, then −2. (+1/0) lies 0.03 eV above the valence-band top and 4.24 eV below the conduction-band bottom. (0/−2) lies 0.84 eV above the valence-band top and 3.43 eV below the conduction-band bottom. It takes more than one electron at once, but there the charge −1 lies 0.02 eV higher, so near that a negative U isn't shown.", "Counting from the valence-band top, the study from r²SCAN's energies, in the same gap, has (+1/0) at 0.24 eV; (0/−1) unsettled at 0.26 eV; (−1/−2) at 1.15 eV. That study's energy at a charge of −1 isn't plain r²SCAN's, whose self-interaction tends to spread a carrier. The trapped hole's energy is taken from its orbital, as calculated in the same structure without that carrier.", "At a charge of −2, its 5 nearest O (at first 2.29 to 2.43 Å away) move about 0.25 Å outwards. At a charge of 0, one O atom nearby moves 1.6 Å, and then has 1 O at 1.51 Å. At a charge of +1, with one unpaired electron and 78% of the atoms' spin on two O, one O atom nearby moves 3.0 Å, into the empty site, and then has 1 O at 1.43 Å.", "At a charge of +1, HSE06 leaves a force of 1.4 eV/Å, net of any in the perfect cell, on an atom, so that state might gain up to some tenths of an eV by relaxing. With self-interaction taken out, the study in r²SCAN traps a hole 1.15 eV from the valence-band top, at a charge of −1. Methods can differ by half an eV or more on such a carrier, even on one structure.", "The level (+1/0) lies so near the valence-band top that the charge +1 may not be stable. In the study in r²SCAN, the last hole at a charge of +1 is bound hardly more deeply, if at all, than one that traps itself in the perfect crystal, which gains 0.44 eV with its self-interaction avoided. So it may belong or pass to the host, and that charge may not be stable. HSE06 often makes so wide a gap too narrow, by a few tenths of an eV or, in the widest, by over 2 eV, so levels may lie further from one edge or both than is given, and one just inside the true gap may be missed."]}, "run_times": {"this_property": ["Our DFT code, r²SCAN single point (16 atoms, 30 k-points): 11 s on 4 vCPUs (AMD EPYC).", "Our DFT code, HSE06 single point with band energies (16 atoms, 30 k-points, bands at 1 k-point): 40 s on 16 vCPUs (AMD EPYC).", "Our DFT code, r²SCAN single point with band energies (16 atoms, 64 k-points, bands at 4 k-points): 14 s on 4 vCPUs (AMD EPYC).", "Our DFT code, r²SCAN DFPT Γ-point phonons, permittivity and Born charges with their ground state (16 atoms, 30 k-points, further k-points of its own for the field's response): 34 s on 16 vCPUs (AMD EPYC).", "pydefect, finite-size charge corrections, 38 runs: 2 to 9 s each on 4 vCPUs (AMD EPYC), summing to 2.1 min.", "Its runs, timed or not, include those on the perfect crystal, and the semilocal search for the defect's structures."]}}